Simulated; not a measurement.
{"formula": "Cd4OS3", "space_group": "Pmn2_1", "property": "Seebeck coefficient against doping and temperature", "of": {"carriers": "electrons"}, "method": {"name": "Boltzmann equation at a constant relaxation time, on HSE06's bands with spin–orbit coupling, as our own script fitted them to its levels and r²SCAN's", "program": "The DFT code and BoltzTraP2 26.3.1", "known_error": "In our only tests with gaps over 1 eV in r²SCAN, on three oxides and TiCoSb, whose gaps reach 2.2 eV, it fell short of all 14 measured coefficients, typically by a third. Our checks add no k-points between the lines that a note describes, so a value can occasionally be off by several times what they show, above all where many bands cross near an edge, as in a supercell."}, "notes": ["Each mass is that of one parabolic band with as many electrons and the same conductivity or Seebeck coefficient.", "The values without an axis are for grains of all orientations side by side.", "While one sign of carrier conducts, the coefficient depends on how the relaxation time changes with energy, and not on its length. The second set of values has scattering in proportion to the density of states, which in doped crystals missed measurements by more, nearly always falling short, and sometimes had the wrong sign.", "The highest power factor is sought among the dopings of 10¹⁷ to 10²¹ per cm³ that give the coefficient the carriers' own sign, and leave the Fermi level within 0.5 eV of the gap.", "Doping only moves the Fermi level in the static crystal's bands, which is crude at 10²¹ per cm³. Phonon drag and polarons are left out, and whether the crystal can be so doped or so heated isn't calculated.", "The remaining notes are on the crystal's structure and ground state.", "The gap of an oxide of Zn, Cd, In or tetravalent Sn in r²SCAN is often half the real one."], "values": {"net_doping_per_cm3": [1e+18, 1e+19, 1e+20, 1e+21], "seebeck_coefficient_microvolt_per_K": {"300 K": [-266, -102, -27, null], "600 K": [-357, -173, -54, null], "900 K": [-412, -222, -79, null]}, "seebeck_coefficient_with_scattering_by_density_of_states_microvolt_per_K": {"300 K": [-220, -68, -10, null], "600 K": [-304, -125, -22, null], "900 K": [-356, -168, -36, null]}, "seebeck_coefficient_by_axis_microvolt_per_K": {"a": {"300 K": [null, null, -27, null], "600 K": [-356, -173, -54, null], "900 K": [-412, -222, -79, null]}, "b": {"300 K": [-266, -102, -27, null], "600 K": [-357, -173, -54, null], "900 K": [-412, -222, -79, null]}, "c": {"300 K": [-267, -103, -27, null], "600 K": [-358, -173, -54, null], "900 K": [-413, -223, -80, null]}}, "conductivity_over_relaxation_time_1e18_per_ohm_m_s": {"300 K": [0.16, 1.5, 12, null], "600 K": [0.15, 1.5, 12, null], "900 K": [0.14, 1.4, 11, null]}, "conductivity_over_relaxation_time_by_axis_1e18_per_ohm_m_s": {"a": {"300 K": [null, 1.5, 11, null], "600 K": [0.14, 1.4, 11, null], "900 K": [0.14, 1.3, 11, null]}, "b": {"300 K": [0.16, 1.5, 12, null], "600 K": [0.15, 1.4, 11, null], "900 K": [0.14, 1.4, 11, null]}, "c": {"300 K": [0.17, 1.6, 13, null], "600 K": [0.16, 1.5, 13, null], "900 K": [0.15, 1.5, 12, null]}}, "undoped_seebeck_coefficient_microvolt_per_K": {"900 K": -796}, "undoped_seebeck_coefficient_with_scattering_by_density_of_states_microvolt_per_K": {"900 K": -974}, "undoped_seebeck_coefficient_by_axis_microvolt_per_K": {"a": {"900 K": -712}, "b": {"900 K": -826}, "c": {"900 K": -849}}, "undoped_conductivity_over_relaxation_time_1e18_per_ohm_m_s": {"900 K": 0.00011}, "undoped_conductivity_over_relaxation_time_by_axis_1e18_per_ohm_m_s": {"a": {"900 K": 0.00011}, "b": {"900 K": 0.00011}, "c": {"900 K": 0.00012}}, "undoped_carriers_of_each_sign_per_cm3": {"900 K": 710000000000000.0}, "fermi_level_above_the_conduction_band_bottom_eV": {"300 K": [-0.01, 0.09, 0.39, null], "600 K": [-0.08, 0.07, 0.39, null], "900 K": [-0.18, 0.02, 0.37, null]}, "conductivity_mass_in_electron_masses": {"300 K": [0.18, 0.18, 0.24, null], "600 K": [0.19, 0.19, 0.24, null], "900 K": [0.2, 0.2, 0.25, null]}, "seebeck_mass_in_electron_masses": {"300 K": [0.17, 0.17, 0.19, null], "600 K": [0.17, 0.18, 0.2, null], "900 K": [0.18, 0.18, 0.2, null]}, "highest_power_factor_over_relaxation_time_1e10_W_per_m_K2_s": {"300 K": 1.6, "600 K": 4.5, "900 K": 8.1}, "doping_at_that_power_factor_per_cm3": {"300 K": 6e+18, "600 K": 2e+19, "900 K": 3e+19}, "seebeck_coefficient_at_that_power_factor_microvolt_per_K": {"300 K": -132, "600 K": -136, "900 K": -136}, "gap_of_these_bands_eV": 1.77}, "structure": {"cell": {"a": 8.03, "b": 6.96, "c": 6.507}, "sites": [["Cd", "2a", 0, 0.1262, 0], ["Cd", "2a", 0, 0.8214, 0.4485], ["Cd", "4b", 0.2285, 0.6793, 0.0023], ["O", "2a", 0, 0.8263, 0.1096], ["S", "2a", 0, 0.1543, 0.6091], ["S", "4b", 0.2465, 0.3294, 0.1117]], "relaxed_in": "r²SCAN", "starting_structure": "a calculated one from the Alexandria database"}, "ground_state": {"method": "r²SCAN", "program": "dft", "energy_above_hull_meV_per_atom": 37, "magnetic_order": "none"}, "notes_on_the_results": {"notes": ["The bands are r²SCAN's, corrected by a fit to HSE06's own levels at 36 k-points. Near the edges the fit misses a point that is left out of it by about 4 meV, on average.", "The bands have a gap of 1.77 eV, against a gap of 1.14 eV in r²SCAN with spin–orbit coupling.", "Within 0.3 eV of their bottom, the conduction bands have minima at Γ (one valley).", "The sums count the calculated bands' states within 1.2 eV of the band edges, with BoltzTraP2's limit on the Fermi function's argument (fd._FD_XMAX) set to 60. For the second set, our script finds the mean squared velocity at each energy in bins of 0.005 meV, on up to eight randomly shifted k-meshes.", "BoltzTraP2 interpolated the bands from 376 k-points that symmetry leaves distinct, and misses further points near the edges by about 1 meV. The crystal's lattice planes lie up to 8.0 Å apart, so each k-point near a band edge was put on a line of 12 across the zone, at right angles to those planes. As a check, the sums were repeated with lines of half as many, and with a Fourier series that is smoother from one line to the next, each time with other random shifts. That changes the given tables of Seebeck coefficients and conductivities by 5% or less, with a coefficient's size taken as at least 86 μV/K and at most 500. Any that it changes by over 5%, or doesn't give, is null, as is an axis's coefficient wherever its conductivity is. So is any mass or power factor that rests on one, or itself changes by over 10%, or whose best doping isn't settled.", "The undoped values hang on the gap, and the coefficient above all on the assumption that electrons and holes have the same relaxation time. At 900 K they hold only for a perfect crystal, since a real one's defects can outnumber so few carriers. At 300 and 600 K so few carriers cross the gap that they aren't given.", "A Seebeck coefficient is also null where the Fermi level would lie over 0.5 eV beyond the gap, which wasn't calculated."]}, "run_times": {"this_property": ["r²SCAN+SOC single point with band energies, 6 runs (16 atoms, 36 k-points): from 28 s (bands at 6 k-points) to 66 s (bands at 53 k-points) on 16 vCPUs (Intel Xeon), summing to 4.7 min.", "Gaussian-process model of a hybrid's correction to the bands, 3 runs: 1 s each on 4 vCPUs (AMD EPYC), summing to 3 s.", "HSE06+SOC single point with band energies, 4 runs (16 atoms, 12 k-points, light settings): from 3.0 min (bands at 9 k-points) to 4.5 min (bands at 6 k-points) on 32 vCPUs (Intel Xeon), summing to 14 min.", "r²SCAN+SOC single point with band energies, 4 runs (16 atoms, 36 k-points): from 2.6 min to 6.4 min (both of those: bands at 72 k-points) on 16 vCPUs (Intel Xeon), summing to 18 min.", "BoltzTraP2, band interpolation and Boltzmann transport, 3 runs (16 atoms, 22 bands): from 22 s (376 irreducible k-points) to 38 s (257 irreducible k-points) on 4 vCPUs (AMD EPYC), summing to 92 s.", "BoltzTraP2, band interpolation and search for valleys (16 atoms, 22 bands, 93 irreducible k-points): 10 s on 4 vCPUs (AMD EPYC).", "Together these used 14 vCPU-hours."]}}